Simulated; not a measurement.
{"formula": "RbFeCl3·2H2O", "space_group": "Pcca", "property": "electric field gradients and quadrupole couplings", "method": {"name": "r²SCAN+U (U = 2.5 eV on Fe)", "program": "dft", "known_error": "In our tests on 74 crystals, none a known magnet or with a U, 83 quadrupole couplings lay typically 10% from the measured ones, but small ones can be far off, and in four salts with nearly degenerate d orbitals Fe's Mössbauer splittings were mostly 1.6 to 3 times too large."}, "notes": ["The gradients are for atoms at rest. Vzz is the tensor's principal value of largest size. A coupling is the size of eQVzz/h, for the isotope's tabulated quadrupole moment Q (Stone, IAEA, INDC(NDS)-0833, 2021). A site's number counts its element's sites in the structure's order.", "The gradients are those of the magnetic state, whose order, uneven filling of the orbitals or slight distortion can give a site a gradient or an asymmetry that the structure's symmetry forbids. Where it makes a site's atoms differ, the largest is given. An NQR line leaves out the hyperfine field of that order, which would split it.", "Our tests had no ²H. Where water or a CH₃, NH₃ or NH₄ group turns, a measured coupling is an average, and can be far smaller.", "The remaining notes are on the crystal's structure and ground state.", "In our tests on five chlorides and bromides, the gap in r²SCAN with a U was up to 1.5 eV too narrow.", "r²SCAN+U can choose the wrong magnetic order, or give one to a crystal that really has none."], "caution": "The crystal's structure or ground state is in some doubt; see the notes after the results.", "values": {"sites": {"Rb": {"Vzz_1e21_V_per_m2": -2.59, "asymmetry": 0.15, "isotope": "87Rb", "quadrupole_coupling_size_MHz": 8.35, "highest_NQR_line_MHz": 4.19}, "Fe": {"Vzz_1e21_V_per_m2": 19.1, "asymmetry": 0.19}, "O": {"Vzz_1e21_V_per_m2": -14.2, "asymmetry": 0.69, "isotope": "17O", "quadrupole_coupling_size_MHz": 8.77, "highest_NQR_line_MHz": 2.44}, "H1": {"Vzz_1e21_V_per_m2": 3.61, "asymmetry": 0.13, "isotope": "2H", "quadrupole_coupling_size_MHz": 0.25, "highest_NQR_line_MHz": 0.195}, "H2": {"Vzz_1e21_V_per_m2": 3.6, "asymmetry": 0.13, "isotope": "2H", "quadrupole_coupling_size_MHz": 0.249, "highest_NQR_line_MHz": 0.195}, "Cl1": {"Vzz_1e21_V_per_m2": 7.11, "asymmetry": 0.51, "Vzz_axis": "at 27° to its shortest bond (to Fe)", "isotope": "35Cl", "quadrupole_coupling_size_MHz": 14.0, "highest_NQR_line_MHz": 7.32}, "Cl2": {"Vzz_1e21_V_per_m2": 4.46, "asymmetry": 0.72, "Vzz_axis": "at 84° to the line to its nearest atom, an H", "isotope": "35Cl", "quadrupole_coupling_size_MHz": 8.82, "highest_NQR_line_MHz": 4.77}}}, "structure": {"cell": {"a": 8.923, "b": 6.907, "c": 11.308}, "sites": [["Rb", "4d", 0.25, 0, 0.1517], ["Fe", "4c", 0, 0.4693, 0.25], ["O", "8f", 0.0717, 0.3146, 0.8691], ["H", "8f", 0.0227, 0.3041, 0.9462], ["H", "8f", 0.1791, 0.299, 0.8835], ["Cl", "4e", 0.25, 0.5, 0.1486], ["Cl", "8f", 0.0869, 0.2129, 0.3904]], "relaxed_in": "r²SCAN+U (U = 2.5 eV on Fe)", "starting_structure": "a measured one, of the deuterated compound, from the Crystallography Open Database"}, "ground_state": {"method": "r²SCAN+U", "program": "dft", "energy_above_hull_meV_per_atom": 0, "magnetic_order": "antiferromagnetic"}, "notes_on_the_results": {"notes": ["By Löwdin's projections, Cl1's p orbital along the axis of Vzz holds 1.83 electrons, and the two across it 1.94 each on average; Cl2's p orbital along the axis of Vzz holds 1.86 electrons, and the two across it 1.91 each on average. These counts move charge from anions to cations, so they compare only between sites with like neighbours, and to about 0.03 electron. In our tests an imbalance of under 0.2 electron followed the gradient poorly.", "The remaining notes are on the crystal's structure and ground state.", "The electrons with a U may settle in several states, and this is the lowest that a search found in this cell."]}, "run_times": {"this_property": ["r²SCAN+U single point with electric field gradients (44 atoms, 72 k-points, spin-polarised): 93 s on 16 vCPUs (AMD EPYC).", "r²SCAN+U single point (44 atoms, 72 k-points, spin-polarised): 2.5 min on 16 vCPUs (AMD EPYC).", "Together these used 65 vCPU-minutes."]}}